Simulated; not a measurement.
{"formula": "Mg2ZnIrO6", "space_group": "R3", "property": "band gap and magnetic moments under pressure", "method": {"name": "r²SCAN, from cells of slightly less and more volume with the shape and atoms relaxed, at 0 K", "program": "dft", "known_error": "In our tests of r²SCAN on nine mostly stiff crystals without moments, the gap's dE/d ln V was on average 1.0 eV from the measured one and its dE/dP 7 meV per GPa, though a soft crystal's error per GPa can be many times that, and those tests say nothing of a magnet's slopes."}, "notes": ["The slopes leave out spin–orbit coupling, which can change them.", "The remaining notes are on the crystal's structure and ground state.", "With spin–orbit coupling a gap in r²SCAN is usually too narrow, so it needn't be nearer the real one than the gap without.", "The magnetic orders were compared without spin–orbit coupling, which is strong on Ir, and can change which is lowest.", "r²SCAN can choose the wrong magnetic order, or give one to a crystal that really has none."], "caution": "Some of these results are doubtful; see the notes after them.", "structure": {"cell": {"a": 5.132, "c": 13.807}, "sites": [["Mg", "3a", 0, 0, 0], ["Mg", "3a", 0, 0, 0.4936], ["Zn", "3a", 0, 0, 0.2154], ["Ir", "3a", 0, 0, 0.6955], ["O", "9b", 0, 0.7052, 0.6043], ["O", "9b", 0.0289, 0.3341, 0.7652]], "relaxed_in": "r²SCAN", "starting_structure": "a calculated one from the Alexandria database"}, "values": {"gap_slope_with_pressure_meV_per_GPa": -4.7, "gap_slope_with_log_volume_eV": 0.68, "least_direct_gap_slope_with_log_volume_eV": 1.56, "log_moment_slope_with_log_volume": 0.26, "hydrostatic_bulk_modulus_GPa": 146}, "ground_state": {"method": "r²SCAN", "program": "dft", "energy_above_hull_meV_per_atom": 38, "band_gap_eV": 0.69, "band_gap_with_spin_orbit_eV": 0.55, "magnetic_order": "antiferromagnetic", "kind_of_order_is_decided_in_this_method": false}, "notes_on_the_results": {"notes": ["With 2% less and more volume (steps of 0.02 in ln V), and the shape and atoms relaxed, in the same magnetic order, the pressure changes by +3.15 and −2.68 GPa, which is a bulk modulus of 146 GPa. Each 1% of volume changes a by 0.29% and c by 0.42%.", "The r²SCAN gap changes by −12 meV when squeezed and by +15 meV when stretched, so dE/d ln V is 0.68 eV and dE/dP is −4.7 meV per GPa.", "The least direct gap changes by −29 meV when squeezed and by +34 meV when stretched, so its dE/d ln V is 1.56 eV and its dE/dP is −10.7 meV per GPa.", "The integral of the spin density's size, which is 0.28 μB per atom, changes by −0.50% when squeezed and by +0.54% when stretched, so d ln m/d ln V is 0.26.", "A slope of under 1 eV in the volume is within the method's error, so even its sign is unsure.", "The remaining notes are on the crystal's structure and ground state.", "The magnetic order is undecided, since the states that were compared may fill their orbitals differently.", "Without a U, the gap in r²SCAN of a compound with moments on an open d shell can be several times too narrow."]}, "run_times": {"this_property": ["r²SCAN relaxation in a fixed cell, 9 runs (20 atoms, 192 k-points, spin-polarised): from 51 s (3 steps) to 1.8 min (5 steps) on 16 vCPUs, summing to 11 min.", "r²SCAN single point with band energies, 3 runs (20 atoms, 192 k-points, bands at 95 k-points, spin-polarised): 28 to 42 s each on 16 vCPUs (AMD EPYC), summing to 1.8 min.", "Together these used 3.3 vCPU-hours."]}}